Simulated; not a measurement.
{"formula": "Ba5ScTi4O15", "space_group": "Cm", "property": "magnetic moments under pressure", "method": {"name": "r²SCAN, from cells of slightly less and more volume with the shape and atoms relaxed, at 0 K", "program": "dft", "known_error": "In our tests of r²SCAN on three strongly magnetic metals, the net moment's fall with pressure was within 12% of the measured one in two of them, but three times too small in YFe₂, and in 29 crystals whose d ln m/d ln V was 1 or more, another meta-GGA found no magnetic order in half, and typically differed by a factor of two in the rest."}, "notes": ["The remaining notes are on the crystal's structure and ground state.", "Without a U, r²SCAN can turn an insulating oxide or halide with moments into a metal.", "r²SCAN can give a metal moments that are too large, or that the real one lacks, and can choose the wrong order."], "caution": "The crystal's structure or ground state is in some doubt; see the notes after the results.", "structure": {"cell": {"a": 28.429, "b": 5.679, "c": 4.127, "beta": 90.08}, "sites": [["Ba", "2a", 0, 0, 0], ["Ba", "2a", 0.1991, 0, 0.9861], ["Ba", "2a", 0.3995, 0, 0.9973], ["Ba", "2a", 0.6, 0, 0.9905], ["Ba", "2a", 0.7991, 0, 0.9869], ["Sc", "2a", 0.8995, 0, 0.4964], ["Ti", "2a", 0.0992, 0, 0.4639], ["Ti", "2a", 0.2998, 0, 0.4665], ["Ti", "2a", 0.4992, 0, 0.5278], ["Ti", "2a", 0.7, 0, 0.4657], ["O", "2a", 0.1003, 0, 0.021], ["O", "2a", 0.297, 0, 0.0204], ["O", "2a", 0.5019, 0, 0.9766], ["O", "2a", 0.6989, 0, 0.024], ["O", "2a", 0.8996, 0, 0.9967], ["O", "4b", 0.0519, 0.247, 0.4976], ["O", "4b", 0.1495, 0.2501, 0.5064], ["O", "4b", 0.2473, 0.253, 0.507], ["O", "4b", 0.3457, 0.2389, 0.5023], ["O", "4b", 0.4534, 0.239, 0.4924]], "relaxed_in": "r²SCAN", "starting_structure": "a guess, made by putting other elements into another crystal's structure, and relaxing or resizing it with learned potentials"}, "values": {"log_moment_slope_with_log_volume": 0.2, "hydrostatic_bulk_modulus_GPa": 114}, "ground_state": {"method": "r²SCAN", "program": "dft", "energy_above_hull_meV_per_atom": 19, "magnetic_order": "ferromagnetic", "kind_of_order_is_decided_in_this_method": false}, "notes_on_the_results": {"notes": ["With 2% less and more volume (steps of 0.02 in ln V), and the shape and atoms relaxed, in the same magnetic order, the pressure changes by +2.47 and −2.11 GPa, which is a bulk modulus of 114 GPa. Each 1% of volume changes a by 0.14%, b by 0.13% and c by 0.73%, and the angles too.", "The integral of the spin density's size, which is 0.05 μB per atom, changes by −0.36% when squeezed and by +0.46% when stretched, so d ln m/d ln V is 0.20. The net moment changes by −0.003 and +0.004 μB per formula unit.", "The remaining notes are on the crystal's structure and ground state.", "The magnetic order is undecided, since the lowest states are too close to rank with confidence.", "The ground state's Fermi level lies about 0.4 eV below a gap of about 2.5 eV, with 1 hole between them for every 25 atoms. A functional without exact exchange, or a high symmetry, can spread out a carrier that the real crystal traps."]}, "run_times": {"this_property": ["r²SCAN relaxation in a fixed cell, 9 runs (25 atoms, 280 k-points, spin-polarised): from 93 s (4 steps) to 9.7 min (5 steps) on 16 vCPUs, summing to 41 min."]}}